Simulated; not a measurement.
{"formula": "RbYbP4O12", "space_group": "P2_1/c", "property": "refractive index and optical absorption", "method": {"name": "r²SCAN by independent particles, moved to HSE06's gap, without excitons, local fields, phonons or spin–orbit coupling", "program": "dft", "known_error": "We have no test on compounds of ytterbium, and in our tests on 54 other crystals with direct gaps over 1.2 eV, it missed the refractive index measured below the gap by 3% on average."}, "notes": ["Spin–orbit coupling, which is left out, splits a partly filled f shell, and may change the gap and this spectrum markedly.", "The onsets share the error of HSE06's gap. We have no test on such magnets, and in our tests on 44 magnetic insulators of 3d metals HSE06 missed the measured gap by 0.7 eV on average.", "The remaining notes are on the crystal's structure and ground state.", "r²SCAN binds trivalent Yb too weakly, by about 0.6 eV for each Yb atom beyond its usual error, and divalent YbCl₂ by 0.4, in our tests against measurement. It also puts Yb's filled 4f levels too high, which narrows the gap of a compound of divalent Yb or closes it.", "Beside the open 4f shell of trivalent Ce, Eu or Yb, the gap in r²SCAN usually opens at the 4f levels, and was 4 to 8 times too narrow in our tests on five oxides.", "With spin–orbit coupling a gap in r²SCAN is usually too narrow, so it needn't be nearer the real one than the gap without.", "r²SCAN can choose the wrong magnetic order, or give one to a crystal that really has none."], "caution": "Some of these results are doubtful; see the notes after them.", "structure": {"cell": {"a": 10.23, "b": 8.811, "c": 12.694, "beta": 124.17}, "sites": [["Rb", "4e", 0.2344, 0.0619, 0.0434], ["Yb", "4e", 0.3159, 0.727, 0.8169], ["P", "4e", 0.0246, 0.0244, 0.2791], ["P", "4e", 0.1988, 0.6123, 0.024], ["P", "4e", 0.3261, 0.1712, 0.3679], ["P", "4e", 0.3892, 0.0919, 0.7419], ["O", "4e", 0.0369, 0.5511, 0.9001], ["O", "4e", 0.0725, 0.5859, 0.7173], ["O", "4e", 0.1347, 0.5938, 0.3022], ["O", "4e", 0.155, 0.157, 0.3447], ["O", "4e", 0.1638, 0.7147, 0.0986], ["O", "4e", 0.2676, 0.0472, 0.5962], ["O", "4e", 0.2798, 0.2101, 0.7554], ["O", "4e", 0.2988, 0.671, 0.9822], ["O", "4e", 0.3709, 0.0265, 0.3358], ["O", "4e", 0.4237, 0.5425, 0.3246], ["O", "4e", 0.4303, 0.2442, 0.4942], ["O", "4e", 0.4759, 0.6768, 0.7433]], "relaxed_in": "r²SCAN", "starting_structure": "a measured one from the Crystallography Open Database"}, "values": {"refractive_index_at_long_wavelengths": 1.55, "electronic_permittivity": 2.4, "refractive_index_at_589_nm": 1.56, "refractive_index_at_589_nm_by_polarisation": {"at 57° from a": 1.55, "at 23° from c": 1.56, "along b": 1.56}, "birefringence_at_long_wavelengths": 0.011, "birefringence_at_589_nm": 0.012, "abbe_number": 110, "onset_of_direct_absorption_at_1_per_μm_eV": 5.04, "onset_above_band_gap_eV": 0.02, "onset_of_direct_absorption_at_10_per_μm_eV": 11.36, "direct_absorption_at_589_nm_per_μm": 0, "efficiency_of_an_ideal_solar_cell_0.5_μm_thick_by_direct_absorption_percent": 0.0}, "ground_state": {"method": "r²SCAN", "program": "dft", "energy_above_hull_meV_per_atom": 0, "magnetic_order": "ferromagnetic", "kind_of_order_is_decided_in_this_method": false}, "notes_on_the_results": {"notes": ["The shift to HSE06's gap, of 3.93 eV, is probably set by d or f levels. It would then be false for the other transitions, and this spectrum far from the real one.", "Every transition is moved up by 3.93 eV, which makes the least direct gap 5.02 eV, as in HSE06. That is also its band gap.", "The transition across r²SCAN's least direct gap, at Γ, is forbidden or nearly so: its Kane energy 2|p|²/m is under 0.01 eV. No transition at that point up to 3.0 eV higher has a mean Kane energy of 1 eV.", "Some polarisation reaches 1 per μm at 5.03 eV, and at 5.36 eV all of them do, a spread of 0.34 eV. The first polarisation lies nearly perpendicular to the ab plane and the last at 54° from c, 26° apart. In between, the strongest absorption falls back to 0.02 per μm, at 5.24 eV.", "Up to 12 eV, the mean ε₂, smoothed by 0.1 eV, has a peak of 0.19 at 5.5 eV.", "The shift exceeds the gap that it corrects, so the strength of the absorption near the edge is uncertain. Where that absorption is strong, the index is uncertain too, even at long wavelengths. In a magnet one shift for all transitions is crude, and those within an ion's own shell, which colour many such crystals, are missing. r²SCAN misplaces the f levels of Yb, so the transitions from or to them are unreliable.", "The remaining notes are on the crystal's structure and ground state.", "The magnetic order is undecided, since the lowest states are too close to rank with confidence.", "The ground state's band edges weren't searched for again with spin–orbit coupling, so its gap with that may be too wide."]}, "run_times": {"this_property": ["HSE06 single point with band energies (72 atoms, 6 k-points, bands at 6 k-points, spin-polarised): 69 min on 32 vCPUs (AMD EPYC).", "r²SCAN single point with independent-particle optics, with its SCF unconverged, 4 runs (72 atoms, 48 k-points, spin-polarised): from 17 min to 52 min (both of those: 226 empty bands) on 16 vCPUs (Intel Xeon), summing to 2.1 h.", "r²SCAN single point with independent-particle optics, 2 runs (72 atoms, 48 k-points, spin-polarised): 33 min (1 k-point for the optics, 110 empty bands) and 93 min (226 empty bands, k·p interpolation between the k-points) on 32 vCPUs (Intel Xeon).", "Together these used 138 vCPU-hours."]}}